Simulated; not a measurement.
{"formula": "C8H4F6N4Zn", "space_group": "P6_4", "property": "band gap under pressure", "method": {"name": "r²SCAN+rVV10, from cells of slightly less and more volume with the shape and atoms relaxed, at 0 K", "program": "dft", "known_error": "In our tests of r²SCAN on nine mostly stiff crystals without moments, the gap's dE/d ln V was on average 1.0 eV from the measured one and its dE/dP 7 meV per GPa, though a soft crystal's error per GPa can be many times that."}, "notes": ["The remaining notes are on the crystal's structure and ground state.", "The gap in r²SCAN+rVV10 is typically 20 to 30% too narrow, by our tests."], "caution": "Some of these results are doubtful; see the notes after them.", "structure": {"cell": {"a": 8.375, "c": 13.057}, "sites": [["Zn", "3b", 0.5, 0.5, 0.0009], ["C", "6c", 0.0375, 0.2491, 0.8147], ["C", "6c", 0.1115, 0.8583, 0.5633], ["C", "6c", 0.2413, 0.7226, 0.4908], ["C", "6c", 0.2903, 0.579, 0.465], ["N", "6c", 0.125, 0.4187, 0.7683], ["N", "6c", 0.1314, 0.7063, 0.5691], ["H", "6c", 0.0262, 0.8796, 0.6169], ["H", "6c", 0.0933, 0.8611, 0.7882], ["F", "6c", 0.17, 0.4513, 0.399], ["F", "6c", 0.1958, 0.5427, 0.0872], ["F", "6c", 0.1945, 0.7065, 0.2158]], "relaxed_in": "r²SCAN+rVV10", "starting_structure": "a measured one from the Crystallography Open Database"}, "values": {"gap_slope_with_pressure_meV_per_GPa": -100, "gap_slope_with_log_volume_eV": 1.3, "least_direct_gap_slope_with_log_volume_eV": 0.75, "hydrostatic_bulk_modulus_GPa": 12.9}, "ground_state": {"method": "r²SCAN+rVV10", "program": "dft", "energy_above_hull_meV_per_atom": 264, "band_gap_eV": 4.8, "magnetic_order": "none"}, "notes_on_the_results": {"notes": ["With 2% less and more volume (steps of 0.02 in ln V), and the shape and atoms relaxed, the pressure changes by +0.29 and −0.23 GPa, which is a bulk modulus of 12.9 GPa. Each 1% of volume changes a by 0.66% and c by −0.32%.", "The r²SCAN+rVV10 gap changes by −28 meV when squeezed and by +24 meV when stretched, so dE/d ln V is 1.30 eV and dE/dP is −100.4 meV per GPa.", "The least direct gap changes by −19 meV when squeezed and by +11 meV when stretched, so its dE/d ln V is 0.75 eV and its dE/dP is −57.6 meV per GPa. The two sides differ, so that slope is rough.", "A slope of under 1 eV in the volume is within the method's error, so even its sign is unsure.", "The remaining notes are on the crystal's structure and ground state.", "Its volume ends 8% smaller than in the measured structure from which it began."]}, "run_times": {"this_property": ["r²SCAN+rVV10 relaxation in a fixed cell, 5 runs (69 atoms, 75 k-points): from 64 s (4 steps) to 2.3 min (8 steps) on 16 vCPUs (Intel Xeon), summing to 7.5 min.", "r²SCAN+rVV10 single point with band energies, 3 runs (69 atoms, 18 k-points, bands at 29 k-points): 28 to 45 s each on 16 vCPUs (Intel Xeon), summing to 1.8 min.", "Together these used 2.5 vCPU-hours."]}}